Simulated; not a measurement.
{"formula": "Sr3LaMn4O12", "space_group": "Pmm2", "property": "band gap", "method": {"name": "HSE06, without phonons or spin–orbit coupling", "program": "dft", "known_error": "In our tests HSE06 left no gap in two magnets that are measured to have one of about 1 eV or more."}, "notes": ["The calculation keeps the crystal's symmetry, so it could miss a gap that needs orbitals or charges to order, or atoms to pair.", "The remaining notes are on the crystal's structure and ground state.", "r²SCAN+U can choose the wrong magnetic order, or give one to a crystal that really has none."], "caution": "The crystal's structure or ground state is in some doubt; see the notes after the results.", "values": {"band_gap_eV": 0.0, "sizes_of_the_largest_moments_within_atomic_spheres_μB": {"Mn": 2.84}}, "structure": {"cell": {"a": 5.448, "b": 7.564, "c": 5.464}, "sites": [["Sr", "1a", 0, 0, 0], ["Sr", "1b", 0, 0.5, 0.0014], ["Sr", "1c", 0.5, 0, 0.5022], ["La", "1d", 0.5, 0.5, 0.5057], ["Mn", "2g", 0, 0.2483, 0.502], ["Mn", "2h", 0.5, 0.2482, 0.0026], ["O", "1a", 0, 0, 0.4771], ["O", "1b", 0, 0.5, 0.5255], ["O", "1c", 0.5, 0, 0.0262], ["O", "1d", 0.5, 0.5, 0.9743], ["O", "4i", 0.2525, 0.2428, 0.7498], ["O", "4i", 0.2542, 0.2672, 0.2565]], "relaxed_in": "r²SCAN+U (U = 1.7 eV on Mn)", "starting_structure": "a calculated one from the Materials Project"}, "ground_state": {"method": "r²SCAN+U", "program": "dft", "energy_above_hull_meV_per_atom": 10, "band_gap_eV": 0.0, "magnetic_order": "antiferromagnetic"}, "notes_on_the_results": {"notes": ["The remaining notes are on the crystal's structure and ground state.", "The crystal's relaxation began in space group P2 with 20 atoms in the primitive cell, and ended within 0.03 Å of the higher symmetry of space group Pmm2.", "Against the structure on which the magnetic orders were first compared, the lowest one's relaxation strains the crystal by up to 1.1%.", "The crystal comes out as a metal with its U, which suits insulators: a U favours moments, and an order of charges or orbitals that would open a gap can be missed."]}, "run_times": {"this_property": ["HSE06 single point with band energies, 2 runs (20 atoms, 64 k-points, bands at 4 k-points, spin-polarised): 1.8 min each on 16 vCPUs (AMD EPYC).", "PBEsol+U single point, 2 runs (20 atoms, 18 k-points, spin-polarised): 9 to 10 s each on 4 vCPUs (AMD EPYC).", "PBEsol+U search for the lowest filling of the orbitals (20 atoms, 18 k-points, spin-polarised, light settings): 25 s on 4 vCPUs (AMD EPYC).", "Together these used 61 vCPU-minutes."]}}